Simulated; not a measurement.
{"formula": "Y2Ag3ScS6", "space_group": "C2/m", "property": "electric field gradients and quadrupole couplings", "method": {"name": "r²SCAN", "program": "dft", "known_error": "In our tests on 74 crystals, 83 quadrupole couplings of various elements lay typically 10% from the measured ones, and within 25% four times in five, though small ones can be far off."}, "notes": ["The gradients are for atoms at rest. Vzz is the tensor's principal value of largest size. A coupling is the size of eQVzz/h, for the isotope's tabulated quadrupole moment Q (Stone, IAEA, INDC(NDS)-0833, 2021). A site's number counts its element's sites in the structure's order.", "The remaining notes are on the crystal's structure and ground state.", "r²SCAN puts Cu's and Ag's filled d levels too high, so such a compound's gap is typically 0.6 to 1.1 eV too narrow, and can close."], "caution": "The crystal's structure or ground state is in some doubt; see the notes after the results.", "values": {"sites": {"Ag1": {"Vzz_1e21_V_per_m2": -16.9, "asymmetry": 0.23}, "Ag2": {"Vzz_1e21_V_per_m2": -13.0, "asymmetry": 0.33}, "Y": {"Vzz_1e21_V_per_m2": 3.41, "asymmetry": 0.06}, "Sc": {"Vzz_1e21_V_per_m2": -0.9, "asymmetry": 0.3, "Vzz_axis": "along b", "isotope": "45Sc", "quadrupole_coupling_size_MHz": 4.77, "highest_NQR_line_MHz": 1.01}, "S1": {"Vzz_1e21_V_per_m2": 3.32, "asymmetry": 0.4, "isotope": "33S", "quadrupole_coupling_size_MHz": 5.58, "highest_NQR_line_MHz": 2.86}, "S2": {"Vzz_1e21_V_per_m2": 5.4, "asymmetry": 0.27, "isotope": "33S", "quadrupole_coupling_size_MHz": 9.05, "highest_NQR_line_MHz": 4.58}, "S3": {"Vzz_1e21_V_per_m2": 2.52, "asymmetry": 0.37, "isotope": "33S", "quadrupole_coupling_size_MHz": 4.23, "highest_NQR_line_MHz": 2.16}}}, "structure": {"cell": {"a": 15.655, "b": 3.93, "c": 8.898, "beta": 104.52}, "sites": [["Ag", "2a", 0, 0, 0], ["Ag", "4i", 0.332, 0, 0.706], ["Y", "4i", 0.3379, 0, 0.1757], ["Sc", "2c", 0, 0, 0.5], ["S", "4i", 0.1584, 0, 0.0422], ["S", "4i", 0.1689, 0, 0.6191], ["S", "4i", 0.4871, 0, 0.6903]], "relaxed_in": "r²SCAN", "starting_structure": "a calculated one from the Alexandria database"}, "ground_state": {"method": "r²SCAN", "program": "dft", "energy_above_hull_meV_per_atom": 38, "magnetic_order": "none"}, "notes_on_the_results": {"notes": ["The remaining notes are on the crystal's structure and ground state.", "The crystal's relaxation moved far from the starting structure."]}, "run_times": {"this_property": ["r²SCAN single point with electric field gradients (12 atoms, 160 k-points): 17 s on 4 vCPUs (AMD EPYC)."]}}